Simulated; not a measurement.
{"formula": "KCrSnS4", "space_group": "Pm", "property": "effective masses", "method": {"name": "r²SCAN without spin–orbit coupling or phonons, as the bare bands' conductivity masses, averaged over each edge's carriers at 300 K", "program": "The DFT code and BoltzTraP2 26.3.1", "known_error": "We have no test on magnets, whose masses depend strongly on the functional."}, "notes": ["A carrier's mass is the harmonic mean over directions.", "The distance to the next band is the least at one k-point, among the states within 0.1 eV of the edge.", "The moments are held in their order, which a real crystal may have lost at 300 K. Another order, even of nearly the same energy, can halve or double a heavy mass.", "Values are capped at 50 mₑ. A heavier mass is only rough, and the interpolation's noise can make it far too light.", "The magnetic cell is 4 times as large as the crystal's primitive cell. That folds the bands, so the next band can be the same one, brought from another wavevector.", "The remaining notes are on the crystal's structure and ground state.", "r²SCAN can choose the wrong magnetic order, or give one to a crystal that really has none."], "caution": "The crystal's structure or ground state is in some doubt; see the notes after the results.", "values": {"electron_mass_mₑ": 0.7, "electron_masses_by_direction_mₑ": {"along a": 0.41, "along b": 0.6, "normal to the ab plane": 4.7}, "electron_density_of_states_mass_mₑ": 0.96, "effective_density_of_conduction_states_at_300_K_per_cm3": 2.3e+19, "distance_to_the_next_conduction_band_of_its_spin_eV": 0.0, "hole_mass_mₑ": 1.3, "hole_masses_by_direction_mₑ": {"along b": 0.46, "along a": 6.1, "normal to the ab plane": "over 50"}, "hole_density_of_states_mass_mₑ": 3.3, "effective_density_of_valence_states_at_300_K_per_cm3": 1.5e+20, "distance_to_the_next_valence_band_of_its_spin_eV": 0.0}, "structure": {"cell": {"a": 6.221, "b": 3.659, "c": 7.88, "beta": 105.92}, "sites": [["K", "1a", 0, 0, 0], ["Cr", "1a", 0.14, 0, 0.5072], ["Sn", "1b", 0.64, 0.5, 0.5019], ["S", "1a", 0.5266, 0, 0.6893], ["S", "1a", 0.7568, 0, 0.3177], ["S", "1b", 0.0482, 0.5, 0.682], ["S", "1b", 0.2303, 0.5, 0.3305]], "relaxed_in": "r²SCAN", "starting_structure": "a calculated one from the Materials Project"}, "ground_state": {"method": "r²SCAN", "program": "dft", "energy_above_hull_meV_per_atom": 17, "magnetic_order": "antiferromagnetic"}, "notes_on_the_results": {"notes": ["Holes: 0.46 mₑ along b, 6.14 along a and 1100 normal to the ab plane, with a harmonic mean of 1.28. Their density-of-states mass, with all bands and valleys, is 3.31 mₑ. At the edge's own wavevector, the next band of its spin lies 0.01 eV lower. Among the states within 0.1 eV of the edge, that vertical distance falls to zero.", "The remaining notes are on the crystal's structure and ground state.", "The crystal lies 17 meV per atom above another structure of this formula, one from our own calculations in space group P2_1/m.", "Without a U, the gap in r²SCAN of a compound with moments on an open d shell can be several times too narrow."]}, "run_times": {"this_property": ["r²SCAN single point with band energies, 6 runs (28 atoms, 60 k-points, spin-polarised): from 47 s (bands at 28 k-points) to 5.8 min (bands at 320 k-points) on 16 vCPUs, summing to 18 min.", "BoltzTraP2, band interpolation and Boltzmann transport (28 atoms, 26 bands, 579 irreducible k-points): 17 s on 4 vCPUs (Intel Xeon).", "Together these used 4.7 vCPU-hours."]}}